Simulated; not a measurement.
{"formula": "Pt5GeAs", "space_group": "P4/mmm", "property": "electric field gradients and quadrupole couplings", "method": {"name": "r²SCAN", "program": "dft", "known_error": "In our tests on 74 crystals, 83 quadrupole couplings of various elements lay typically 10% from the measured ones, and within 25% four times in five, though small ones can be far off."}, "notes": ["The gradients are for atoms at rest. Vzz is the tensor's principal value of largest size. A coupling is the size of eQVzz/h, for the isotope's tabulated quadrupole moment Q (Stone, IAEA, INDC(NDS)-0833, 2021). A site's number counts its element's sites in the structure's order.", "Spin–orbit coupling is left out, which can move the gradients at and beside Pt. In our tests it moved some heavy elements' by next to nothing, and Bi's in Bi₂Se₃ by over half."], "caution": "Some of these results are doubtful; see the notes after them.", "values": {"sites": {"Pt1": {"Vzz_1e21_V_per_m2": null}, "Pt2": {"Vzz_1e21_V_per_m2": null}, "Ge": {"Vzz_1e21_V_per_m2": 1.33, "asymmetry": 0.0, "isotope": "73Ge", "quadrupole_coupling_size_MHz": 6.32, "highest_NQR_line_MHz": 1.05}, "As": {"Vzz_1e21_V_per_m2": 1.91, "asymmetry": 0.0, "Vzz_axis": "along c", "isotope": "75As", "quadrupole_coupling_size_MHz": 14.3, "highest_NQR_line_MHz": 7.17}}}, "structure": {"cell": {"a": 3.933, "c": 7.231}, "sites": [["Pt", "1a", 0, 0, 0], ["Pt", "4i", 0, 0.5, 0.2781], ["Ge", "1c", 0.5, 0.5, 0], ["As", "1b", 0, 0, 0.5]], "relaxed_in": "r²SCAN", "starting_structure": "a guess, made by putting other elements into a known structure and scaling its cell"}, "ground_state": {"method": "r²SCAN", "program": "dft", "energy_above_hull_meV_per_atom": 128, "magnetic_order": "none"}, "notes_on_the_results": {"notes": ["In 10²¹ V/m², Vzz comes out as −10.4 (asymmetry 0.00) at Pt1 and +9.63 (asymmetry 0.71) at Pt2. That isn't given as a value, since it's what is left of large parts that cancel, on which our codes have disagreed.", "By Löwdin's projections, As's p orbital along the axis of Vzz holds 1.16 electrons, and the two across it 1.18 each on average. These counts move charge from anions to cations, so they compare only between sites with like neighbours, and to about 0.03 electron. In our tests an imbalance of under 0.2 electron followed the gradient poorly.", "At Ge, a coarser mesh of k-points may change the gradient by up to a quarter, or by 0.04 × 10²¹ V/m² where it is small."]}, "run_times": {"this_property": ["r²SCAN single point with electric field gradients (7 atoms, 3,584 k-points): 13 s on 16 vCPUs (AMD EPYC).", "r²SCAN single point with electric field gradients (7 atoms, 1,536 k-points): 22 s on 4 vCPUs (AMD EPYC).", "r²SCAN single point (7 atoms, 810 k-points): 21 s on 4 vCPUs (AMD EPYC).", "Together these used 6.3 vCPU-minutes."]}}